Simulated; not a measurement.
{"formula": "Cs2NaFeCl6", "space_group": "Fm-3m", "property": "relaxed structure and ground state", "method": {"name": "revPBE+D3", "program": "dft", "in_general": "The crystal is relaxed with density functional theory in a plane-wave PAW code, using revPBE+D3, with spin. That is revPBE, a GGA functional, with the D3(BJ) correction for dispersion forces. DFT starts from a learned potential's guess (PET-MAD or PET-OMat) where that lies near the starting structure, and from the starting structure too where the guess goes far. A few collinear magnetic orders are tried wherever a moment survives, and the relaxation keeps the starting symmetry unless such an order lowers it. All this is at 0 K, for perfectly ordered crystals, without zero-point energy, spin–orbit coupling or a Hubbard U."}, "values": {"volume_Å3_per_atom": 28.42, "density_g_per_cm3": 3.26, "formation_energy_eV_per_atom": -1.676, "band_gap_eV": 0.93, "least_direct_gap_eV": 0.93, "magnetic_order": "antiferromagnetic", "net_spin_moment_μB_per_formula_unit": 0.0, "largest_atomic_spin_moment_μB": 3.88}, "structure": {"cell": {"a": 10.436}, "sites": [["Cs", "8c", 0.25, 0.25, 0.25], ["Na", "4a", 0, 0, 0], ["Fe", "4b", 0.5, 0.5, 0.5], ["Cl", "24e", 0.2685, 0, 0]], "relaxed_in": "revPBE+D3", "starting_structure": "a measured one from the Crystallography Open Database", "before_relaxation": {"space_group": "Fm-3m", "cell": {"a": 10.34}, "sites": [["Cs", "8c", 0.25, 0.25, 0.25], ["Na", "4a", 0, 0, 0], ["Fe", "4b", 0.5, 0.5, 0.5], ["Cl", "24e", 0.2696, 0, 0]]}}, "measured": ["Measured at 300 K: a = 10.340 Å (Wei et al., Journal of Materials Chemistry C, 2017; COD 7236989). The relaxed volume is 2.8% larger. In the measured cell, the relaxed fractional coordinates put every atom within 0.02 Å of its measured place."], "notes_on_the_results": {"notes": ["Relaxed Cs₂NaFeCl₆: space group Fm-3m, 10 atoms in the primitive cell, 28.42 Å³ per atom, 3.26 g/cm³", "Neighbours: Cs has 12 Cl at 3.69 Å [CsCl₁₂ cuboctahedron]. Na has 6 Cl at 2.80 Å [NaCl₆ octahedron]. Fe has 6 Cl at 2.42 Å [FeCl₆ octahedron]. Cl has 1 Fe at 2.42 Å, 1 Na at 2.80 Å and 4 Cs at 3.69 Å.", "Formation energy: −1.676 eV per atom, from bcc Cs (space group Im-3m), bcc Na (space group Im-3m), ferromagnetic bcc Fe (space group Im-3m) and Cl₂ molecules.", "Magnetism: antiferromagnetic, with no net moment. Spins are opposed in 2/3 of the Fe–Fe pairs at 7.38 Å and in none at 10.44 Å. The spins form alternating (100) layers, 5.2 Å apart. The moments within atomic spheres, whose radii are about 0.4 of each atom's shortest bond and so grow with it, are Fe ±3.88, Cl ±0.11 μB.", "This is the lowest state found from four collinear starts. On the structure relaxed from parallel spins, rougher runs with fewer k-points give the states these energies in meV per Fe, by the share of Fe–Fe pairs that are opposed: this order (2/3 at 7.38 Å), −8.6; half at 7.38 Å, −6.6; parallel, 0; no moments, +1488. With the full k-points, and relaxed only where that promised a gain, this state lies 8.6 meV per Fe below parallel spins. This order promised next to none, so its structure is the one to which the parallel start relaxed. In the list, the state at +1488 is a metal.", "Band gap (revPBE+D3): 0.93 eV, direct. That is in the zone of the magnetic cell, which is twice as large as the crystal's primitive cell and folds its bands."]}, "run_times": {"this_calculation": ["revPBE+D3 single point, 8 runs: from 4 s (10 atoms, 4×4×4 k-mesh, light settings) to 26 s (20 atoms, 64 k-points, spin-polarised) on 4 vCPUs, summing to 93 s.", "revPBE+D3 relaxation (10 atoms, 4×4×4 k-mesh, spin-polarised, 4 steps): 12 s on 4 vCPUs (Intel Xeon).", "revPBE+D3 single point with band energies, 2 runs (20 atoms, 64 k-points, spin-polarised): 9 s (bands at 11 k-points) and 15 s (bands at 43 k-points) on 16 vCPUs (AMD EPYC).", "s-dftd3, D3 dispersion energies at several volumes (10 atoms): 1 s on 4 vCPUs (AMD EPYC).", "Together these used 13 vCPU-minutes."]}}